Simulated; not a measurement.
{"formula": "CsKMgBr4", "space_group": "P2_1/m", "property": "refractive index and optical absorption", "method": {"name": "r²SCAN+rVV10 by independent particles, moved to HSE06's gap, without excitons, local fields, phonons or spin–orbit coupling", "program": "dft", "known_error": "In our tests on 54 crystals with direct gaps over 1.2 eV, it missed the refractive index measured below the gap by 3% on average, while Abbe numbers were about a quarter too high, and absorption near the edge was often only half the measured."}, "notes": ["The onsets rest on HSE06's gap, which is too narrow in such halides, and leave out excitons, which lower a real edge and so take back part of that error. In our tests on five, that gap lay from 1.5 eV under the measured edge of absorption to 0.3 above it.", "The remaining notes are on the crystal's structure and ground state.", "The gap of a halide in r²SCAN+rVV10 is typically 25 to 35% too narrow, by our tests."], "caution": "Some of these results are doubtful; see the notes after them.", "values": {"refractive_index_at_long_wavelengths": 1.67, "electronic_permittivity": 2.79, "refractive_index_at_589_nm": 1.7, "refractive_index_at_589_nm_by_polarisation": {"along b": 1.69, "perpendicular to the bc plane": 1.69, "along c": 1.71}, "birefringence_at_long_wavelengths": 0.014, "birefringence_at_589_nm": 0.015, "abbe_number": 38, "onset_of_direct_absorption_at_1_per_μm_eV": 5.66, "onset_above_band_gap_eV": 0.26, "onset_of_direct_absorption_at_10_per_μm_eV": 6.51, "direct_absorption_at_589_nm_per_μm": 0, "efficiency_of_an_ideal_solar_cell_0.5_μm_thick_by_direct_absorption_percent": 0.0}, "structure": {"cell": {"a": 7.06, "b": 7.542, "c": 10.076, "beta": 110.79}, "sites": [["Cs", "2e", 0.2052, 0.25, 0.4199], ["K", "2e", 0.2983, 0.25, 0.9616], ["Mg", "2e", 0.7003, 0.25, 0.8], ["Br", "2e", 0.9091, 0.25, 0.6489], ["Br", "2e", 0.8968, 0.25, 0.058], ["Br", "4f", 0.5323, 0.4921, 0.2523]], "relaxed_in": "r²SCAN+rVV10", "starting_structure": "a calculated one from the Alexandria database"}, "ground_state": {"method": "r²SCAN+rVV10", "program": "dft", "energy_above_hull_meV_per_atom": 45, "magnetic_order": "none"}, "notes_on_the_results": {"notes": ["Every transition is moved up by 0.57 eV, which makes the least direct gap 5.40 eV, as in HSE06. That is also its band gap.", "The transition across r²SCAN+rVV10's least direct gap, at Γ, is allowed: its Kane energy 2|p|²/m is 1.53 eV, as a mean over polarisations.", "Some polarisation reaches 1 per μm at 5.43 eV, and at 5.91 eV all of them do, a spread of 0.48 eV. The first polarisation lies along b and the last along c, 90° apart.", "Up to 12 eV, the mean ε₂, smoothed by 0.1 eV, has peaks of 4.5 at 7.8 eV and 4.0 at 8.9 eV.", "Spin–orbit coupling, which is left out, narrows the band gap by 0.06 eV, and may move the onsets by as much."]}, "run_times": {"this_property": ["HSE06 single point with band energies (14 atoms, 12 k-points, bands at 6 k-points): 21 s on 16 vCPUs (Intel Xeon).", "r²SCAN+rVV10 single point with independent-particle optics (14 atoms, 36 k-points, 142 bands, k·p interpolation between the k-points): 40 s on 4 vCPUs (AMD EPYC).", "r²SCAN+rVV10 single point with independent-particle optics (14 atoms, 36 k-points, 1 k-point for the optics, 46 empty bands): 25 s on 4 vCPUs (AMD EPYC).", "Together these used 9.9 vCPU-minutes."]}}